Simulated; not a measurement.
{"formula": "La16Co5Ir3", "space_group": "Cm", "property": "a calculation that gave no result", "of": {"calculation": "a Mössbauer calculation", "settings": {"element": "Ir"}}, "method": {"name": "a Mössbauer calculation, for the crystal as relaxed in r²SCAN", "program": "dft"}, "notes": ["The remaining notes are on the crystal's structure and ground state.", "r²SCAN puts the magnetic metals Cr, Fe and Co too low in energy beside many of their compounds, so one that has been made can seem unstable, most of all where that element is among its competing phases."], "caution": "The crystal's structure or ground state is in some doubt; see the notes after the results.", "structure": {"cell": {"a": 14.144, "b": 8.255, "c": 13.153, "beta": 90.58}, "sites": [["La", "2a", 0, 0, 0], ["La", "2a", -0.0052, 0, 0.5045], ["La", "2a", 0.1596, 0, 0.774], ["La", "2a", 0.3117, 0, 0.2796], ["La", "2a", 0.4716, 0, 0.5229], ["La", "2a", 0.5068, 0, 0.0244], ["La", "2a", 0.6517, 0, 0.7809], ["La", "2a", 0.8132, 0, 0.2657], ["La", "4b", 0.0702, 0.2443, 0.2756], ["La", "4b", 0.2314, 0.2682, 0.0176], ["La", "4b", 0.2417, 0.2304, 0.5238], ["La", "4b", 0.4127, 0.2485, 0.7745], ["Co", "2a", 0.1535, 0, 0.3977], ["Co", "2a", 0.3216, 0, 0.6623], ["Co", "2a", 0.6573, 0, 0.1605], ["Co", "4b", 0.0755, 0.2504, 0.8947], ["Ir", "2a", 0.8253, 0, 0.8908], ["Ir", "4b", 0.4005, 0.2527, 0.3918]], "relaxed_in": "r²SCAN", "starting_structure": "a calculated one from the Alexandria database"}, "ground_state": {"method": "r²SCAN", "program": "dft", "energy_above_hull_meV_per_atom": 86, "magnetic_order": "ferrimagnetic"}, "notes_on_the_results": {"notes": ["It was stopped before it finished.", "The remaining notes are on the crystal's structure and ground state.", "DFT often gives a metal weak moments that the real one lacks, so this one's may not be real."]}, "run_times": {"this_calculation": ["r²SCAN single point with electric field gradients, with its SCF unconverged (24 atoms, 120 k-points, spin-polarised, 800 eV cutoff): 2.1 h on 16 vCPUs (Intel Xeon).", "r²SCAN single point with electric field gradients, with its SCF unconverged, 2 runs (24 atoms, 256 k-points, spin-polarised, 800 eV cutoff): 2.6 to 3.0 h each on 32 vCPUs (Intel Xeon).", "r²SCAN single point with electric field gradients, out of memory (24 atoms, 256 k-points, spin-polarised, 800 eV cutoff): 3 s on 32 vCPUs (Intel Xeon).", "Together these used 212 vCPU-hours."]}}